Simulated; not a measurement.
{"formula": "NaInP2S7", "space_group": "C2", "property": "effective masses", "method": {"name": "r²SCAN without spin–orbit coupling or phonons, as the bare bands' conductivity masses, averaged over each edge's carriers at 300 K", "program": "The DFT code and BoltzTraP2 26.3.1", "known_error": "In our tests against HSE06 with spin–orbit coupling, r²SCAN's mean masses were 8% off for the electrons of 12 semiconductors and 13% off for the holes of nine, which were mostly too light."}, "notes": ["A carrier's mass is the harmonic mean over directions.", "The distance to the next band is the least at one k-point, among the states within 0.1 eV of the edge.", "Coordinates of k are in the reciprocal axes of the conventional cell.", "The remaining notes are on the crystal's structure and ground state.", "The gap in r²SCAN is typically 20 to 30% too narrow, by our tests."], "caution": "The crystal's structure or ground state is in some doubt; see the notes after the results.", "values": {"electron_mass_mₑ": 1.7, "electron_masses_by_direction_mₑ": {"along b": 0.71, "along a": 3.3, "normal to the ab plane": 13}, "electron_density_of_states_mass_mₑ": 3.5, "effective_density_of_conduction_states_at_300_K_per_cm3": 1.6e+20, "conduction_bottom_at": "zone-boundary point k = (0, 0, 0.5)", "distance_to_the_next_conduction_band_eV": 0.59, "hole_mass_mₑ": 1.2, "hole_masses_by_direction_mₑ": {"along b": 0.77, "at 2° from [101]": 0.89, "at 20° from [10−1]": 9.6}, "hole_density_of_states_mass_mₑ": 1.8, "effective_density_of_valence_states_at_300_K_per_cm3": 6e+19, "valence_top_at": "Γ", "distance_to_the_next_valence_band_eV": 0.33}, "structure": {"cell": {"a": 8.86, "b": 10.072, "c": 6.517, "beta": 102.92}, "sites": [["Na", "2a", 0, 0, 0], ["In", "2b", 0, 0.6559, 0.5], ["P", "4c", 0.2035, -0.0047, 0.5828], ["S", "2b", 0, 0.1168, 0.5], ["S", "4c", 0.2103, 0.4634, 0.6736], ["S", "4c", 0.155, 0.6182, 0.2156], ["S", "4c", 0.1642, 0.833, 0.7501]], "relaxed_in": "r²SCAN", "starting_structure": "a calculated one from the Open Quantum Materials Database"}, "ground_state": {"method": "r²SCAN", "program": "dft", "energy_above_hull_meV_per_atom": 20, "magnetic_order": "none"}, "notes_on_the_results": {"notes": ["The remaining notes are on the crystal's structure and ground state.", "The crystal's relaxation moved far from the starting structure."]}, "run_times": {"this_property": ["r²SCAN single point with band energies, 2 runs (11 atoms, 36 k-points): 6 s (bands at 1 k-point) and 14 s (bands at 63 k-points) on 4 vCPUs (AMD EPYC).", "r²SCAN single point with band energies, 4 runs (11 atoms, 36 k-points): from 14 s (bands at 255 k-points) to 34 s (bands at 320 k-points) on 16 vCPUs (Intel Xeon), summing to 99 s.", "BoltzTraP2, band interpolation and Boltzmann transport (11 atoms, 3 bands, 576 irreducible k-points): 4 s on 4 vCPUs (AMD EPYC).", "Together these used 28 vCPU-minutes."]}}